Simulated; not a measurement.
{"formula": "Sr5Ca2", "space_group": "C2/m", "property": "orbital make-up of the electronic states", "method": {"name": "r²SCAN, with Löwdin's projections of the states", "program": "our DFT code", "known_error": "In our tests on 61 crystals, our DFT code and VASP agreed within 0.05 eV on a centre and 1 point on a share nine times in ten, but another choice of orbitals often changes a share by 10 to 60% of itself, and typically moves a centre by 0.1 eV, or by 0.3 for an early metal's d and 0.7 for a metal's p."}, "notes": ["Our DFT code projects the states on free atoms' orbitals, made orthogonal by Löwdin's method, and our own script averages over energy, so counts and shares are approximate.", "Densities of states are of both spins, and are converged to about 5%, except beside narrow peaks and in dips. Those at the Fermi level are averaged over about 0.1 eV, so beside a steep edge they take in its tail.", "The rest of the states lies in shells that aren't named, such as most elements' outer s, or in no orbital, as between the atoms. Most metals' empty p shells aren't projected on, so their neighbours' counts and shares take in part of that weight.", "The empty d shells of Sr and Ca are projected on for the shares, and not for the counts.", "The d shells of Sr and Ca are wide enough to take in part of the neighbours' states, so their weight at the Fermi level can be too high."], "caution": "The crystal's structure or ground state is in some doubt; see the notes after the results.", "structure": {"cell": {"a": 13.336, "b": 5.924, "c": 9.414, "beta": 97.91}, "sites": [["Sr", "2a", 0, 0, 0], ["Sr", "4i", 0.1404, 0, 0.4293], ["Sr", "4i", 0.286, 0, 0.8572], ["Ca", "4i", 0.4285, 0, 0.29]], "relaxed_in": "r²SCAN", "starting_structure": "a calculated one from the Alexandria database"}, "values": {"states_at_the_fermi_level_per_eV_per_atom": 0.9, "mean_states_per_eV_per_atom_in_ranges_from_the_fermi_level": {"−1.5 to 0 eV": 0.83, "−0.3 to 0 eV": 0.95, "0 to 0.3 eV": 1.17, "0 to 1.5 eV": 1.78}, "shares_at_the_fermi_level_percent": {"Sr 4d": 58, "Ca 3d": 14, "the rest": 28}, "states_at_the_fermi_level_per_eV_per_atom_of_its_element": {"Sr 4d": 0.73, "Ca 3d": 0.45}}, "ground_state": {"method": "r²SCAN", "program": "our DFT code", "energy_above_hull_meV_per_atom": 25, "magnetic_order": "ferromagnetic", "kind_of_order_is_decided_in_this_method": false}, "notes_on_the_results": {"notes": ["This analysis names no shell of its elements.", "Within 1.5 eV of the Fermi level the density of states, per eV and atom and averaged over about 0.1 eV, is highest (2.27) at +0.90 eV. Within 1.5 eV of the Fermi level it is lowest (0.59) at the lower end of that range.", "The remaining notes are on the crystal's structure and ground state.", "The magnetic order is undecided, since the lowest states are too close to rank with confidence. DFT often gives a metal weak moments that the real one lacks, so this one's may not be real."]}, "run_times": {"this_property": ["Our DFT code, r²SCAN single point with density of states (7 atoms, 196 k-points, 1,008-point k-mesh for the density of states, spin-polarised): 2.3 min on 16 vCPUs (AMD EPYC)."]}}